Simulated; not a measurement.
{"formula": "Zn4B6O12S", "space_group": "I-43m", "property": "effective masses", "method": {"name": "r²SCAN without spin–orbit coupling or phonons, as the bare bands' conductivity masses, averaged over each edge's carriers at 300 K", "program": "The DFT code and BoltzTraP2 26.3.1"}, "notes": ["The distance to the next band is the least at one k-point, among the states within 0.1 eV of the edge.", "The remaining notes are on the crystal's structure and ground state.", "The gap in r²SCAN is typically 20 to 30% too narrow, by our tests."], "caution": "Some of these results are doubtful; see the notes after them.", "values": {"electron_mass_mₑ": 0.52, "electron_density_of_states_mass_mₑ": 0.51, "effective_density_of_conduction_states_at_300_K_per_cm3": 9.1e+18, "conduction_bottom_at": "Γ", "distance_to_the_next_conduction_band_eV": 1.95, "hole_mass_mₑ": 5.9, "hole_density_of_states_mass_mₑ": 19, "effective_density_of_valence_states_at_300_K_per_cm3": 2.1e+21, "valence_top_at": "Γ", "distance_to_the_next_valence_band_eV": 0.0}, "structure": {"cell": {"a": 7.622}, "sites": [["Zn", "8c", 0.1711, 0.1711, 0.1711], ["B", "12d", 0.25, 0.5, 0], ["O", "24g", 0.1429, 0.1429, 0.425], ["S", "2a", 0, 0, 0]], "relaxed_in": "r²SCAN", "starting_structure": "a measured one from the Crystallography Open Database"}, "ground_state": {"method": "r²SCAN", "program": "dft", "energy_above_hull_meV_per_atom": 0, "magnetic_order": "none"}, "notes_on_the_results": {"notes": ["Three bands meet at the valence top."], "on_the_method": {"known_error": "We have no test on bands as narrow as its holes', whose masses depend strongly on the functional, and whose real carriers often hop as small polarons, while in our tests the electrons' masses of 12 semiconductors were 8% off HSE06's."}}, "run_times": {"this_property": ["r²SCAN single point with band energies, 2 runs (23 atoms, 4×4×4 k-mesh): 4 s (bands at 1 k-point) and 9 s (bands at 20 k-points) on 4 vCPUs (AMD EPYC).", "r²SCAN single point with band energies, 4 runs (23 atoms, 4×4×4 k-mesh): from 14 s (bands at 112 k-points) to 37 s (bands at 320 k-points) on 16 vCPUs (AMD EPYC), summing to 95 s.", "BoltzTraP2, band interpolation and Boltzmann transport (23 atoms, 10 bands, 258 irreducible k-points): 7 s on 4 vCPUs (Intel Xeon).", "Together these used 27 vCPU-minutes."]}}